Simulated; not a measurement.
{"formula": "PaHSe2", "space_group": "R3m", "property": "one free layer's structure and bands, and the energy to peel it off the crystal", "method": {"name": "r²SCAN+rVV10, with HSE06 for the gap that is marked so", "program": "dft", "known_error": "In our tests its exfoliation energies lay within the wide scatter of measurements for three crystals and 35% under the one measurement for a fourth, the gaps of 11 monolayers were on average a fifth narrower than tunnelling spectra give on a substrate (which itself narrows them), and the ionisation energies of three dichalcogenides were within 0.15 eV of the usual values on a substrate, so that with the narrow gaps their affinities came out 0.4 to 0.6 eV too large, while wide-gap BN's ionisation energy was 1.5 eV too small. Those tests were all without HSE06."}, "notes": ["The layer's other figures leave out spin–orbit coupling.", "The shortest contact between the crystal's layers is Se–Se.", "The layer was relaxed with about 14 Å of vacuum between its images, keeping its symmetry, and wasn't tested for distortions or unstable vibrations. Its cell is converged to about 0.3% by its stress, with any steps made between relaxations in fixed cells.", "The space group and the ground state are the bulk crystal's, as are the sizes of the errors in the later notes, though their warnings about the method hold for the layer too.", "The remaining notes are on the crystal's structure and ground state.", "Few compounds of Pa have been made, so a missing competing phase is likelier than usual.", "The gap in r²SCAN+rVV10 is typically 20 to 30% too narrow, by our tests.", "With spin–orbit coupling a gap in r²SCAN+rVV10 is usually too narrow, so it needn't be nearer the real one than the gap without."], "caution": "Some of these results are doubtful; see the notes after them.", "values": {"exfoliation_energy_meV_per_Å2": 18.8, "exfoliation_energy_meV_per_atom": 61, "layer_band_gap_eV": 1.61, "layer_gap_is_direct": false, "layer_least_direct_gap_eV": 1.78, "layer_valence_top_at": "a point 0.5 of the way from Γ to K", "layer_conduction_bottom_at": "K", "layer_band_gap_hse06_eV": 2.29, "layer_band_gap_with_spin_orbit_eV": 1.4, "layer_ionisation_energy_eV": 6.85, "layer_electron_affinity_eV": 5.24, "layer_magnetic_order": "none", "layer_thickness_between_outermost_nuclei_Å": 3.54, "layer_strain_when_freed_percent": 0.0, "layer_spacing_in_the_crystal_Å": 6.64, "shortest_contact_between_layers_Å": 3.82}, "structure": {"free_layer": {"layer_group_in_its_standard_setting": "p-6m2", "cell": {"a": 3.874, "b": 3.874, "gamma": 120.0}, "columns": ["element", "x", "y", "height_Å"], "atoms": [["Pa", 0.0, 0.0, 0.0], ["H", 0.3333, 0.6667, 0.0], ["Se", 0.6667, 0.3333, -1.771], ["Se", 0.6667, 0.3333, 1.771]], "relaxed_in": "r²SCAN+rVV10"}, "bulk_crystal": {"cell": {"a": 3.874, "c": 19.922}, "sites": [["Pa", "3a", 0, 0, 0], ["H", "3a", 0, 0, 0.3334], ["Se", "3a", 0, 0, 0.5777], ["Se", "3a", 0, 0, 0.7557]], "relaxed_in": "r²SCAN+rVV10", "starting_structure": "a calculated one from the Alexandria database"}}, "ground_state": {"method": "r²SCAN+rVV10", "program": "dft", "energy_above_hull_meV_per_atom": 0, "magnetic_order": "none"}, "notes_on_the_results": {"notes": ["Where the edges lie is less sure than the gap, since other valleys may come close.", "In HSE06, by the DFT code, at the same positions and without spin–orbit coupling, the layer's gap is 2.29 eV, indirect by 0.26 eV. The crystal's gap in HSE06 is 1.99 eV.", "In the DFT code's r²SCAN+rVV10, the layer's gap is 1.40 eV with spin–orbit coupling and 1.61 eV without."]}, "run_times": {"this_property": ["r²SCAN+rVV10 single point, 5 runs (4 atoms): from 5 s to 7 s (both of those: 36 k-points, cell with vacuum) on 4 vCPUs (AMD EPYC), summing to 30 s.", "r²SCAN+rVV10 relaxation in a fixed cell, 2 runs (4 atoms, 36 k-points, cell with vacuum): 9 s (3 steps) and 9 s (4 steps) on 4 vCPUs (AMD EPYC).", "r²SCAN+rVV10 single point with band energies, 6 runs (4 atoms, 36 k-points, cell with vacuum): from 9 s (bands at 43 k-points) to 18 s (bands at 58 k-points) on 4 vCPUs (AMD EPYC), summing to 79 s.", "HSE06 single point with band energies, 2 runs (4 atoms): 48 s (72 k-points, bands at 4 k-points, cell with vacuum) and 66 s (196 k-points, bands at 5 k-points) on 16 vCPUs (AMD EPYC).", "r²SCAN+rVV10+SOC single point with band energies (4 atoms, 50 k-points, bands at 13 k-points, cell with vacuum): 10 s on 4 vCPUs (AMD EPYC).", "r²SCAN+rVV10+SOC single point with band energies (4 atoms, 50 k-points, with a search for the band edges over many further k-points, cell with vacuum): 9 s on 16 vCPUs (AMD EPYC).", "Together these used 42 vCPU-minutes."]}}